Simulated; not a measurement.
{"formula": "Na3Cr2TiTe6", "space_group": "C2/m", "property": "magnetocrystalline anisotropy and orbital moments", "method": {"name": "r²SCAN with spin–orbit coupling, in the projected form, by second variation", "program": "dft", "known_error": "Our tests hardly cover such a crystal, and so don't give its error. r²SCAN has no unique form for spins that can tilt. On 60 random magnets with small cells, in the DFT code but with older PAW data and coarser k-meshes, the spin–orbit part in its multicollinear form, which we trust less, differed from the projected form's by a median of 21%, and had the other sign for 6. In the projected form, second variation came within 10% of self-consistent runs for 56 of the 58 of those that had both."}, "notes": ["These values belong to the calculated collinear order, which may well not be the real one, and another order would have others.", "The anisotropy field is 2K/M, the magnetic hardness is √(K/μ₀M²), and the bound on the energy product is for a coercivity as large as that field.", "None of the insulators with first-row d³ or high-spin d⁵ ions that we set against measurement had a measured anisotropy over 0.3 meV per magnetic atom. Where the calculated one was larger, PBE and r²SCAN have differed by as much as a factor of two or three.", "The anisotropy is for 0 K, and includes the dipolar energy. We haven't tested the orbital moments against measurements.", "An element's sites are numbered as they come in the structure.", "The remaining notes are on the crystal's structure and ground state.", "r²SCAN+rVV10 can choose the wrong magnetic order, or give one to a crystal that really has none."], "caution": "Some of these results are doubtful; see the notes after them.", "values": {"anisotropy_constant_MJ_per_m3": 0.7, "anisotropy_energy_meV_per_magnetic_atom": 0.46, "easy_axis": "[0.35 0 1]", "hard_axis": "b", "direction_is_clear_of_the_known_error": null, "anisotropy_field_T": 6.8, "magnetic_hardness_parameter": 3.62, "bound_on_the_energy_product_kJ_per_m3": 13, "spin_magnetisation_T": 0.26, "orbital_moments_μB": {"spins along [0.35 0 1]": {"Cr": 0.033, "Ti": -0.04, "Te1": 0.021, "Te2": 0.02}, "spins along [1 0 −0.03]": {"Cr": 0.024, "Ti": -0.026, "Te1": 0.019, "Te2": 0.015}}}, "structure": {"cell": {"a": 7.094, "b": 12.139, "c": 7.682, "beta": 107.63}, "sites": [["Na", "2a", 0, 0, 0], ["Na", "4g", 0, 0.3354, 0], ["Cr", "4h", 0, 0.1675, 0.5], ["Ti", "2d", 0, 0.5, 0.5], ["Te", "4i", 0.2274, 0, 0.7067], ["Te", "8j", 0.2403, 0.3304, 0.708]], "relaxed_in": "r²SCAN+rVV10", "starting_structure": "a calculated one from the Alexandria database"}, "ground_state": {"method": "r²SCAN+rVV10", "program": "dft", "energy_above_hull_meV_per_atom": 20, "magnetic_order": "ferromagnetic", "kind_of_order_is_decided_in_this_method": false}, "notes_on_the_results": {"notes": ["These values may be far off, even in sign, since it is an insulator whose Ti has 1 of one spin's d orbitals, and none of the other's, over 80% full.", "Spin–orbit coupling is added to the collinear state by second variation. In r²SCAN the spin moments within atomic spheres are Cr 3.20, Ti 0.94, Te1 −0.10, Te2 −0.10 μB. The magnetic atoms are taken to be those of Cr and Ti. Without spin–orbit coupling, and on a rough k-mesh, the gap is about 0.2 eV.", "The easiest direction comes out as [0.35 0 1]. Spins along [1 0 −0.03] cost 0.46 meV per magnetic atom more, and along b, the hardest, 0.49. The barrier between the first two is K = 0.70 MJ/m³, to within about 0.03 from the k-points and their smearing.", "In meV per magnetic atom, the energy along [1 0 −0.03] less that along [0.35 0 1] is made of +0.48 from spin–orbit coupling in second variation and −0.02 from the dipolar fields between the atoms (without a sample's shape). Half the change in each element's spin–orbit energy is Na +0.00, Cr −0.03, Ti +0.03, Te +0.52. That splits what two elements cause together equally between them, and would add up to the first part if second order were exact.", "Orbital moments are means over a site's atoms, projected on orthogonalised (Löwdin) atomic orbitals, in second variation, and positive where parallel to the atom's spin.", "The dipolar part is summed over the spin density of the run without spin–orbit coupling. It leaves out each atom's field on itself, taking an atom to be all the points that lie nearest to it.", "In its projected form, r²SCAN sees the spin density only along the direction that is being tested, so a tilt of the spins away from that direction has no exchange field.", "The finest k-mesh has 384 points, with a smearing of 0.05 eV. The directions are compared by their free energies at that smearing. The PAW data and the cutoff, of 528 eV, are the defaults of the DFT code.", "The remaining notes are on the crystal's structure and ground state.", "The magnetic order is undecided, since the lowest states are too close to rank with confidence.", "The gap depends on the order: in r²SCAN+rVV10 and on the same k-points, another state, with opposed spins and no net moment, has a gap that is 0.14 eV wider.", "Calculated moments can open a gap as narrow as this crystal's in one that is really a metal, as r²SCAN's do in TaSe₂, though a real gap may also be wider."]}, "run_times": {"this_property": ["r²SCAN single point (12 atoms, 48 k-points, spin-polarised): 31 s on 4 vCPUs (Intel Xeon).", "NumPy and SciPy, dipolar sum over the spin density: 12 s on 4 vCPUs (Intel Xeon).", "r²SCAN single point with force-theorem magnetic anisotropy, continued from the converged state (12 atoms, 48 k-points, 384-point k-mesh for the non-self-consistent bands, spin-polarised): 3.4 min on 4 vCPUs (Intel Xeon).", "Together these used 16 vCPU-minutes."]}}